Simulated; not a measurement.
{"formula": "Ag3VSe2S2", "space_group": "Cmm2", "property": "surface energy and band edges", "of": {"face": "(2 0 1)", "terminations": ["V, with 2 S at 0.73 Å beneath it as cut", "3 Ag, with Se at 0.71 Å beneath it as cut"]}, "method": {"name": "r²SCAN+rVV10 on a slab, with HSE06 for the band edges that are marked so", "program": "dft", "known_error": "In our tests on ten faces, ionisation energies were on average 0.4 eV off in HSE06 and 0.8 in r²SCAN, and up to 1.1 and 1.7 too low (MgO), and seven faces' affinities 0.3 and 0.4 eV off on average, and up to 0.9 and 1.2; the surface energy is untested."}, "notes": ["The band edges given are the crystal's own.", "The surface stress is rough: in our test on one face of a metal, it went from 0.8 to 1.9 N/m with the mesh and the thickness.", "The cut breaks 3.1 Ag–S (2.46 Å), 1.6 Ag–Se (2.56 Å) and 1.6 V–Se (2.40 Å) bonds per nm², besides 4.7 Ag–V (3.00 Å) contacts, for the two new faces together.", "The slab's two sides differ, so its energy and stress are their means, and any pair of numbers is in the order of the terminations.", "The slab is bare and stoichiometric. A learned potential (PET-OMat) chose its cut and starting positions, from which r²SCAN+rVV10 relaxed it, with its middle held. A reconstruction may have been missed.", "The remaining notes are on the crystal's structure and ground state.", "r²SCAN+rVV10 puts Cu's and Ag's filled d levels too high, so such a compound's gap is typically 0.6 to 1.1 eV too narrow, and can close."], "caution": "Some of these results are doubtful; see the notes after them.", "structure": {"cell": {"a": 8.184, "b": 8.775, "c": 5.996}, "sites": [["Ag", "2a", 0, 0, 0], ["Ag", "4c", 0.25, 0.25, 0.5033], ["V", "2a", 0, 0, 0.4994], ["Se", "4d", 0.2411, 0, 0.7286], ["S", "4e", 0, 0.2061, 0.2837]], "relaxed_in": "r²SCAN+rVV10", "starting_structure": "a calculated one from the Open Quantum Materials Database", "slab": {"atoms": 48, "thickness_A": 20.3, "surface_cell": {"a": 8.48, "b": 8.48, "gamma": 62.3}}}, "values": {"mean_surface_energy_J_per_m2": 0.51, "ionisation_energy_eV": [4.94, 5.98], "electron_affinity_eV": [4.15, 5.18], "ionisation_energy_hse06_eV": [4.94, 6.51], "electron_affinity_hse06_eV": [3.35, 4.92], "work_function_eV": [4.91, 5.95], "mean_tensile_surface_stress_averaged_over_directions_N_per_m": 0.2, "outer_atoms_move_out_from_slab_middle_A": [{"V": -0.19}, {"Ag": -0.62}]}, "ground_state": {"method": "r²SCAN+rVV10", "program": "dft", "energy_above_hull_meV_per_atom": 102, "magnetic_order": "none"}, "notes_on_the_results": {"notes": ["Relaxing moves Se atoms by up to 1.2 Å, so the values are of a face that has rearranged, and may no longer end as it was cut.", "The slab has next to no gap, because its faces have states of their own or charge passes between them. Moments or a larger reconstruction could open a gap and lower the energy.", "HSE06 was run on a mesh that is coarse for a slab with no gap, so its band edges are less sure.", "Another cut of this face gives 0.58 J/m², as the mean of its two sides."]}, "run_times": {"this_property": ["The learned potential PET-OMat, first guess at the structure, which DFT may not use (8 atoms): 12 s on 4 vCPUs (AMD EPYC).", "The learned potential PET-OMat, screening and relaxations of candidate slabs, 4 runs (at most 128 atoms): from 45 s (1 face) to 5.4 min (12 faces) on 16 vCPUs (AMD EPYC), summing to 9.5 min.", "r²SCAN+rVV10 single point, 25 runs: from 13 s (16 atoms, 96 k-points) to 2.5 min (48 atoms, 49 k-points, cell with vacuum) on 16 vCPUs (AMD EPYC), summing to 26 min.", "r²SCAN+rVV10 single point, 5 runs: from 17 s (8 atoms, 150 k-points) to 31 s (24 atoms, 6 k-points, cell with vacuum) on 4 vCPUs (AMD EPYC), summing to 1.8 min.", "r²SCAN+rVV10 relaxation in a fixed cell, 10 runs (cell with vacuum): from 35 s (32 atoms, 9 k-points, 5 steps) to 3.6 min (48 atoms, 25 k-points, 9 steps) on 16 vCPUs (AMD EPYC), summing to 14 min.", "r²SCAN+rVV10 single point with band energies, 4 runs (cell with vacuum): from 1.7 min (40 atoms, 20 k-points, bands at 29 k-points) to 2.6 min (48 atoms, 49 k-points, bands at 13 k-points) on 16 vCPUs (AMD EPYC), summing to 8.7 min.", "r²SCAN+rVV10 single point with band energies, 2 runs (8 atoms, bands at 1 k-point): 14 s (105 k-points) and 15 s (108 k-points) on 4 vCPUs (AMD EPYC).", "HSE06 single point with band energies (8 atoms, 105 k-points, bands at 7 k-points): 54 s on 16 vCPUs (AMD EPYC).", "HSE06 single point, 4 runs (cell with vacuum): from 72 s (24 atoms, 6 k-points) to 3.1 min (32 atoms, 9 k-points) on 16 vCPUs (AMD EPYC), summing to 9.1 min.", "Together these used 18 vCPU-hours.", "These runs were for 7 cuts of its faces together."]}}